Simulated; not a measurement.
{"reaction": "SiMe3(hfac) → SiMe3 + hfac", "what": "Loss of hfac from (hexafluoroacetylacetonato)trimethylsilane as a radical, in the gas", "ligands": {"Me": "methyl", "hfac": "hexafluoroacetylacetonato"}, "about": "Each species is calculated as one uncharged molecule in vacuum, in its lowest form found, whatever its form in a real solid, liquid or vapour. Molecules are chosen to fill series, and some have never been made.", "series": ["Loss of hfac from MMe3(hfac) as a radical, in the gas", "Loss of X from SiMe3X as a radical, in the gas", "Loss of hfac from Si(hfac)Z3 as a radical, in the gas"], "method": {"program": "The DFT code, in Gaussian basis sets, with all electrons and scalar relativity (X2C).", "structures": "Shapes, conformers and spins were searched with the learned potential OrbMol-v2. The lowest few of each spin were then relaxed in PBE0-D3(BJ), which also gave the harmonic vibrations. That used x2c-TZVPPall on C and H, and the energies' basis on other atoms.", "energies": "Single points on those structures, each with a search for lower electronic states, in x2c-TZVPPall (quadruple zeta from K on) with added diffuse functions, and with no counterpoise correction. Open shells are unrestricted, and so is a singlet where that lowers it. Each species has the spin that is lowest in ωB97M-V, which is the main method. ωB97M(2) is a double hybrid.", "CCSD(T)": "On restricted Hartree–Fock orbitals, in x2c-TZVPPall, plus MP2's change on going to x2c-QZVPPall with added diffuse functions. Hf to Hg instead have cc-pwCVTZ-PP and cc-pwCVQZ-PP, with core potentials. The valence is correlated, with any shells just under it, and the rest is frozen. It isn't extrapolated to a complete basis.", "thermal_terms": "An ideal gas at 1 bar, of rigid rotors with PBE0-D3(BJ)'s unscaled harmonic vibrations. The entropy of modes under about 100 cm⁻¹ is damped by Grimme's formula. Only one conformer counts, so entropies and free energies of floppy molecules are rough. All the methods share these terms, and the spin–orbit shift.", "charges_and_bond_orders": "Intrinsic charges and spin populations come from the DFT code's own form of intrinsic atomic orbitals, and bond orders are Wiberg–Mayer indices in similar orbitals.", "spin_orbit_coupling": "Only degenerate radicals' first-order lowering is counted, from their PBE0 orbitals, or for a free atom from the DFT code's built-in PBE atom."}, "check_against_measurements": "This reaction counts as unchecked, as the check had too few cases like it. On 36 measured main-group bond enthalpies (nearly all to H, halogens or alkyls, and none of them to Ga or In), ωB97M-V is off by a mean of 10 kJ/mol (3.1%), and passes the marks that were set beforehand.", "check_of_the_search": "Of 139 random reactions that were searched again, with 2.5 times the effort and other random starts, 0 of 263 species and 2 of 32 saddles came out over 4 kJ/mol lower. The largest fall in a barrier was 41 kJ/mol (13%). The reaction enthalpies moved by a mean of 0.1 kJ/mol (0.04%). That leaves out 1 whose repeat hadn't ended.", "products_less_reactants": {"enthalpy_at_298_K_kJ_per_mol": {"ωB97M-V": 455.8, "PBE0-D3(BJ)": 427.6, "r²SCAN-D4": 422.3, "ωB97M(2)": 452.2, "CCSD(T)": 449.1}, "agreement": "The 5 values agree on its sign. They span 34 kJ/mol, or 7% of ωB97M-V's.", "its_parts_kJ_per_mol": {"ωB97M-V electronic energy": 468.8, "spin–orbit shift": 0.0, "PBE0-D3(BJ) zero-point energy": -14.0, "heating to 298 K": 1.1}, "PBE0-D3(BJ)_entropy_at_298_K_J_per_mol_K": 197, "ωB97M-V_Gibbs_energy_at_1_bar_kJ_per_mol": {"298 K": 397, "500 K": 355, "700 K": 313}, "D3(BJ)_dispersion's_part_of_PBE0's_value_kJ_per_mol": 17.3}, "the_broken_bond_in_PBE0-D3(BJ)": {"ligand": "hfac", "binds": "by 1 of its 2 possible donor atoms", "distances_Å": {"Si–O": [1.706, 3.239]}, "sum_of_those_bonds'_orders": 0.64, "relaxed_force_constant_N_per_m": 310, "ligand's_intrinsic_charge_e": -0.54, "ligand's_Bader_charge_e": -0.88, "electronic_energy_to_part_the_unrelaxed_fragments_kJ_per_mol": 480, "their_relaxation_afterwards_kJ_per_mol": {"the rest": -3, "the ligand": -37}}, "ceilings_on_the_rate": {"method": "A rough ceiling, as no path was searched: the equilibrium constant, times the rate at which the two products would rejoin if every collision of hard spheres 5 Å across did so, and at most kT/h. A barrier to rejoining, a change of spin or the need to line up makes the real rate lower, perhaps by powers of ten. It's the forward rate alone, in the high-pressure limit, so a small molecule at a reactor's pressure can be far slower, and a surface far faster. The rates aren't checked against measurements, and an error of 10 kJ/mol changes one 8-fold at 300 °C. The methods share their entropies, whose error can be tenfold too, and isn't in the spread.", "200 °C": {"log10_of_the_rate_per_s": {"ωB97M-V": -30.1, "PBE0-D3(BJ)": -27.0, "r²SCAN-D4": -26.4, "ωB97M(2)": -29.7, "CCSD(T)": -29.3}, "spread_across_methods_in_powers_of_ten": 3.7, "in_ωB97M-V": {"set_by": "the products' parting", "ΔH_kJ_per_mol": 455, "log10_of_the_prefactor_of_exp(−ΔH/RT)_per_s": 20.1}}, "300 °C": {"log10_of_the_rate_per_s": {"ωB97M-V": -21.3, "PBE0-D3(BJ)": -18.7, "r²SCAN-D4": -18.2, "ωB97M(2)": -20.9, "CCSD(T)": -20.6}, "spread_across_methods_in_powers_of_ten": 3.1, "in_ωB97M-V": {"set_by": "the products' parting", "ΔH_kJ_per_mol": 454, "log10_of_the_prefactor_of_exp(−ΔH/RT)_per_s": 20.1}}, "400 °C": {"log10_of_the_rate_per_s": {"ωB97M-V": -15.1, "PBE0-D3(BJ)": -12.9, "r²SCAN-D4": -12.5, "ωB97M(2)": -14.8, "CCSD(T)": -14.5}, "spread_across_methods_in_powers_of_ten": 2.6, "in_ωB97M-V": {"set_by": "the products' parting", "ΔH_kJ_per_mol": 452, "log10_of_the_prefactor_of_exp(−ΔH/RT)_per_s": 20.0}}}, "species": [{"species": "SiMe3(hfac)", "name": "(hexafluoroacetylacetonato)trimethylsilane", "formula": "C8H10F6O2Si", "spin": "singlet", "starts_relaxed": {"by the learned potential": 40, "by DFT, until clearly higher": 5}, "in_PBE0-D3(BJ)": {"bonds_to_the_centre": [{"ligand": "Me", "count": 3, "distances_Å": {"Si–C": 1.857}, "bond_order": 0.89, "relaxed_force_constant_N_per_m": 298, "ligand's_intrinsic_charge_e": -0.28}, {"ligand": "hfac", "count": 1, "binds": "by 1 of its 2 possible donor atoms", "distances_Å": {"Si–O": [1.706, 3.239]}, "sum_of_those_bonds'_orders": 0.64, "relaxed_force_constant_N_per_m": 310, "ligand's_intrinsic_charge_e": -0.54}], "angles_degrees": {"C–Si–C": [111, 114], "C–Si–O": [104, 107, 108]}, "centre's_charge_e": {"intrinsic": 1.39, "Bader": 2.95}, "dipole_moment_D": 2.51, "highest_filled_level_eV": -8.15, "orbital_gap_eV": 5.5, "zero_point_energy_kJ_per_mol": 468.5, "entropy_at_298_K_J_per_mol_K": 601, "strongest_harmonic_infrared_bands_[cm⁻¹,km/mol]": [[874, 277], [1174, 374], [1239, 591], [1295, 475], [1681, 347]], "atoms_Å": "Si 0.000 0.000 0.000; C -1.754 -0.562 0.241; H -1.812 -1.648 0.344; H -2.345 -0.285 -0.635; H -2.208 -0.101 1.117; C 0.235 1.834 0.075; H -0.281 2.314 -0.760; H 1.294 2.089 0.004; H -0.158 2.237 1.008; C 0.719 -0.710 -1.561; H 0.208 -0.305 -2.437; H 0.619 -1.797 -1.583; H 1.779 -0.465 -1.648; F -0.222 -0.375 6.049; C -1.193 -0.172 5.149; F -2.073 -1.176 5.271; F -1.806 0.959 5.442; C -0.605 -0.153 3.715; O -0.753 0.834 3.038; C 0.083 -1.375 3.346; C 0.775 -1.532 2.202; C 1.512 -2.837 1.931; F 1.036 -3.399 0.812; F 2.813 -2.614 1.747; F 1.380 -3.722 2.917; O 0.957 -0.665 1.246; H 0.079 -2.193 4.051"}}, {"species": "SiMe3", "name": "trimethylsilicon", "formula": "C3H9Si", "spin": "doublet", "⟨S²⟩_in_ωB97M-V": 0.751, "starts_relaxed": {"by the learned potential": 16, "by DFT, until clearly higher": 1}, "in_PBE0-D3(BJ)": {"bonds_to_the_centre": [{"ligand": "Me", "count": 3, "distances_Å": {"Si–C": 1.879}, "bond_order": 0.93, "relaxed_force_constant_N_per_m": 273, "ligand's_intrinsic_charge_e": -0.28}], "angles_degrees": {"C–Si–C": [110]}, "centre's_charge_e": {"intrinsic": 0.85, "Bader": 2.1}, "centre's_intrinsic_spin_population": 0.89, "dipole_moment_D": 0.73, "highest_filled_level_eV": -5.2, "orbital_gap_eV": 3.71, "zero_point_energy_kJ_per_mol": 287.4, "entropy_at_298_K_J_per_mol_K": 337, "strongest_harmonic_infrared_bands_[cm⁻¹,km/mol]": [[725, 30], [860, 192], [1261, 46], [3029, 30], [3112, 22]], "atoms_Å": "Si 0.000 0.000 0.000; C 0.054 0.152 1.872; H -0.564 -0.611 2.349; H 1.072 0.048 2.250; H -0.323 1.133 2.182; C 1.090 1.308 -0.794; H 0.731 2.309 -0.529; H 1.080 1.225 -1.882; H 2.124 1.222 -0.457; C -1.767 0.159 -0.618; H -2.412 -0.603 -0.177; H -2.173 1.140 -0.350; H -1.819 0.059 -1.704"}}, {"species": "hfac", "name": "the neutral radical of the hexafluoroacetylacetonato ligand", "formula": "C5HF6O2", "smiles": "[O]C(=CC(=O)C(F)(F)F)C(F)(F)F", "spin": "doublet", "⟨S²⟩_in_ωB97M-V": 0.775}], "run_times": ["search over shapes, conformers and spins, with the learned potential OrbMol-v2, 3 runs (13 to 27 atoms): 18 to 144 s each on 4 vCPUs (AMD EPYC).", "PBE0-D3(BJ) relaxations and vibrations, in the DFT code (27 atoms): 341 s on 16 vCPUs (AMD EPYC).", "single points in four functionals, with PBE0's charges and bond orders, in the DFT code (27 atoms): 154 s on 16 vCPUs (AMD EPYC).", "PBE0-D3(BJ) relaxations and vibrations, in the DFT code (13 atoms): 30 s on 4 vCPUs (AMD EPYC).", "single points in four functionals, with PBE0's charges and bond orders, in the DFT code (13 atoms): 47 s on 4 vCPUs (AMD EPYC).", "PBE0-D3(BJ) relaxations and vibrations, in the DFT code (14 atoms): 222 s on 8 vCPUs (AMD EPYC).", "single points in four functionals, with PBE0's charges and bond orders, in the DFT code (14 atoms): 73 s on 8 vCPUs (AMD EPYC).", "CCSD(T) in a triple-zeta basis, and MP2 in a quadruple-zeta one, in the DFT code (27 atoms): 58 s on one H200.", "CCSD(T) in a triple-zeta basis, and MP2 in a quadruple-zeta one, in the DFT code (13 atoms): 43 s on 16 vCPUs (AMD EPYC).", "CCSD(T) in a triple-zeta basis, and MP2 in a quadruple-zeta one, in the DFT code (14 atoms): 47 s on one H100.", "PBE0-D3(BJ) single points of the two unrelaxed fragments, in the DFT code (14 atoms): 25 s on 8 vCPUs (AMD EPYC)."]}